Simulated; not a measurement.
{"formula": "PdCr3Te8", "space_group": "R-3m", "property": "band gap", "method": {"name": "HSE06, without phonons or spin–orbit coupling", "program": "dft", "known_error": "In our tests HSE06 left no gap in two magnets that are measured to have one of about 1 eV or more."}, "notes": ["The calculation keeps the crystal's symmetry, so it could miss a gap that needs orbitals or charges to order, or atoms to pair.", "The remaining notes are on the crystal's structure and ground state.", "r²SCAN+rVV10 can give a metal moments that are too large, or that the real one lacks, and can choose the wrong order."], "structure": {"cell": {"a": 7.603, "c": 19.124}, "sites": [["Pd", "3a", 0, 0, 0], ["Cr", "9e", 0.5, 0, 0], ["Te", "6c", 0, 0, 0.251], ["Te", "18h", 0.1661, 0.8339, 0.5847]], "relaxed_in": "r²SCAN+rVV10", "starting_structure": "a calculated one from the Alexandria database"}, "values": {"band_gap_eV": 0.0}, "ground_state": {"method": "r²SCAN+rVV10", "program": "dft", "energy_above_hull_meV_per_atom": 43, "band_gap_eV": 0.0, "band_gap_with_spin_orbit_eV": 0.0, "magnetic_order": "ferromagnetic"}, "notes_on_the_results": {"notes": ["Neither spin has a gap at the Fermi level in HSE06."]}, "run_times": {"this_property": ["HSE06 single point with band energies (12 atoms, 4×4×4 k-mesh, bands at 3 k-points, spin-polarised): 1.9 min on 16 vCPUs (AMD EPYC).", "HSE06 single point with band energies (12 atoms, 4×4×4 k-mesh, bands at 3 k-points, spin-polarised): 78 s on 32 vCPUs (AMD EPYC).", "PBEsol+U single point, 6 runs (12 atoms, 2×2×2 k-mesh, spin-polarised): 6 to 13 s each on 4 vCPUs (AMD EPYC), summing to 61 s.", "PBEsol+U search for the lowest filling of the orbitals (12 atoms, 2×2×2 k-mesh, spin-polarised, light settings): 95 s on 4 vCPUs (AMD EPYC).", "Together these used 82 vCPU-minutes."]}}